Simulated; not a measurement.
{"formula": "KCa4(BO3)3", "space_group": "Ama2", "property": "band gap", "method": {"name": "HSE06, without phonons or spin–orbit coupling, but for the values that name the coupling", "program": "dft"}, "notes": ["Coordinates of k are in the reciprocal axes of the conventional cell."], "values": {"band_gap_eV": 6.49, "gap_type": "indirect, but nearly direct", "valence_top_at": "zone-boundary point k = (0, 1, 0)", "conduction_bottom_at": "Γ", "least_direct_gap_eV": 6.51, "least_direct_gap_at": "Γ", "band_gap_with_spin_orbit_eV": 6.49}, "structure": {"cell": {"a": 10.602, "b": 11.477, "c": 6.508}, "sites": [["K", "4b", 0.25, 0.0812, 0.0005], ["Ca", "4a", 0, 0, 0.469], ["Ca", "4b", 0.25, 0.3468, 0.2413], ["Ca", "8c", 0.0288, 0.2866, 0.6102], ["B", "4a", 0, 0, 0.8963], ["B", "4b", 0.25, 0.1211, 0.4438], ["B", "4b", 0.25, 0.3267, 0.8184], ["O", "4a", 0, 0, 0.1063], ["O", "4b", 0.25, 0.0342, 0.586], ["O", "4b", 0.25, 0.3523, 0.6134], ["O", "8c", 0.0264, 0.3983, 0.2909], ["O", "8c", 0.1376, 0.1657, 0.3636], ["O", "8c", 0.1379, 0.3087, 0.924]], "relaxed_in": "r²SCAN", "starting_structure": "a measured one from the Crystallography Open Database"}, "ground_state": {"method": "r²SCAN", "program": "dft", "energy_above_hull_meV_per_atom": 0, "band_gap_eV": 5.42, "magnetic_order": "none"}, "notes_on_the_results": {"notes": ["Spin–orbit coupling doesn't change the gap in r²SCAN on this structure, and so is taken not to change HSE06's."], "on_the_method": {"known_error": "In our tests on 19 crystals other than halides to which it gave over 6 eV, HSE06 missed the measured gap, mostly an edge of absorption, by 0.65 eV on average, and was usually too narrow."}}, "run_times": {"this_property": ["HSE06 single point with band energies (34 atoms, 18 k-points, bands at 4 k-points): 44 s on 16 vCPUs (AMD EPYC).", "r²SCAN+SOC single point with band energies (34 atoms, 24 k-points, with a search for the band edges over many further k-points): 2.2 min on 16 vCPUs (AMD EPYC).", "Together these used 48 vCPU-minutes.", "Of these, the runs added for a study of the band edges with spin–orbit coupling (methods run: r²SCAN+SOC) used 36 vCPU-minutes.", "A calculation may also rest on runs that weren't added for it."]}}